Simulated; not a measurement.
{"material": "amorphous Ge₈₇Si₁₃ oxide", "family": "optical oxide films and glasses", "design": {"base": "Ge", "second": "Si", "second_percent": 13, "third": null, "third_percent": 0, "fourth": null, "fourth_percent": 0}, "nominal_atomic_percent": {"Ge": 29.0, "O": 66.67, "Si": 4.33}, "method": "One cell of this glass, which learned potentials quenched from the melt and DFT then relaxed. One cell's values scatter about the glass's. Springs kept the hot anions from pairing. So fast a quench leaves more disorder than a real glass has, and the composition may really crystallise or unmix. VASP then calculated the cells in r²SCAN+rVV10 at one k-point, without spin. A cell counts as relaxed if no force is over 0.15 eV/Å. A learned potential proposes how the ions follow a strain or a field, and directions in which it slides are pinned. That can leave one cell's modulus a fifth too high. The moduli are Voigt's averages, an upper bound. Neighbours are counted within 1.32 times the cation's usual distance to its three nearest anions, and their means are over the cations. The mean bond length averages each kind of bond's median. The formation energy is from the elements' crystals and molecules, whose runs had their own cutoff and k-meshes, with no correction. The electrons' responses are plain r²SCAN's. The spectrum is of independent electrons on a finer mesh, with the empty bands raised by HSE06's shift. Tauc's line is fitted where α is 30,000 to 200,000 per cm, and no gap is given where it ends well below the cells' lowest transitions. The index is at 633 nm, from ε∞ in a finite field, with that spectrum's dispersion.", "check_against_measurements": {"summary": "Against measurements on dense films and bulk glasses of oxides and oxynitrides, this method's mean error, and its root-mean-square error in a change, were: density 1% low and 5% (45 cases); Young's modulus 18% low and 21% (29 cases); index 1% high and 3% (34 cases); dielectric constant κ 3% low and 37% (76 cases); Tauc gap 13% low and 23% (31 cases, and 1 with no value). Over amorphous materials of all sorts, they were 1% high and 2% for 50 bond lengths, and 1% high and 13% for 53 coordination numbers. No formation energy or thermal conductivity was compared.", "properties": {"density": {"bar": "met", "least_change_taken_as_resolved": "12%"}, "Young's modulus": {"bar": "missed, with an error in a change of 21% (23% among films), against a bar of 11% and 64% for predicting no change", "least_change_taken_as_resolved": "26%"}, "refractive index": {"bar": "missed, with an error in a change of 4.1% among films, against a bar of 3.5% and 19% for predicting no change", "least_change_taken_as_resolved": "7%"}, "dielectric constant κ": {"bar": "missed, with an error in a change of 37% (45% among films), against a bar of 15% and 90% for predicting no change", "least_change_taken_as_resolved": "57%"}, "Tauc gap": {"bar": "missed, with an error in a change of 23%, against a bar of 9% and 39% for predicting no change", "least_change_taken_as_resolved": "26%"}, "mean bond length": {"bar": "missed, with an error in a change of 2.7% among films, against a bar of 2% and 22% for predicting no change", "least_change_taken_as_resolved": "4%"}, "mean coordination number": {"bar": "missed, with an error in a change of 13% (15% among films), against a bar of 10% and 69% for predicting no change", "least_change_taken_as_resolved": "17%"}}}, "atoms_in_the_cell": {"Ge": 29, "O": 66, "Si": 4}, "density_g_per_cm3": 3.467, "youngs_modulus_gpa": 50.545, "mean_coordination": 4.0, "mean_bond_length_angstrom": 1.734, "formation_energy_ev_per_atom": -1.877, "static_dielectric_constant": 5.277, "refractive_index": 1.609, "tauc_gap_ev": 5.311, "bulk_modulus_gpa": 29.644, "shear_modulus_gpa": 20.787, "electronic_dielectric_constant": 2.541, "hse06_gap_between_levels_at_gamma_ev": 5.154, "failures": [], "structure_from_the_learned_potential": {"cubic_cell_side_angstrom": 11.736, "positions_angstrom": {"Ge": [[6.272, 9.245, 7.75], [7.913, 4.424, 7.31], [1.314, 6.833, 9.195], [3.582, 1.078, 2.769], [4.101, 5.643, 2.245], [5.461, 6.258, 7.696], [0.612, 0.908, 4.06], [10.554, 5.053, 8.979], [10.455, 0.638, 6.687], [9.088, 3.629, 11.385], [11.618, 8.511, 2.024], [7.709, 11.161, 5.514], [7.023, 6.033, 0.723], [2.092, 7.512, 0.452], [7.586, 10.783, 10.089], [0.414, 11.002, 11.679], [10.132, 5.289, 5.27], [0.826, 4.237, 6.4], [11.339, 7.997, 7.027], [8.195, 1.794, 8.887], [3.6, 4.553, 9.481], [3.318, 10.392, 0.829], [10.68, 10.232, 8.984], [3.433, 5.705, 5.44], [2.753, 3.25, 0.801], [1.159, 9.394, 4.668], [6.148, 9.07, 0.363], [6.606, 8.941, 3.674], [11.367, 2.112, 1.154]], "O": [[7.259, 2.994, 8.06], [7.665, 4.666, 11.545], [3.579, 1.75, 1.15], [3.209, 4.15, 2.236], [5.318, 8.691, 4.817], [6.499, 9.595, 9.433], [3.771, 11.117, 2.352], [4.379, 11.135, 5.089], [1.73, 5.665, 5.858], [0.426, 7.22, 0.935], [5.798, 5.467, 1.855], [2.399, 8.993, 1.302], [1.204, 7.802, 7.748], [6.418, 5.127, 6.806], [7.54, 10.003, 6.814], [4.071, 4.102, 5.716], [11.31, 1.463, 2.778], [0.913, 8.219, 3.414], [9.881, 3.051, 1.107], [4.236, 1.61, 6.403], [8.546, 2.196, 10.545], [2.108, 5.294, 8.935], [3.919, 3.281, 8.338], [11.667, 1.332, 5.624], [0.915, 10.937, 3.923], [4.933, 1.54, 3.779], [3.84, 6.308, 3.847], [2.163, 7.673, 10.453], [7.372, 10.487, 3.939], [8.883, 5.285, 8.5], [8.427, 6.539, 1.594], [9.592, 1.686, 7.804], [5.933, 8.825, 2.085], [10.569, 6.532, 6.456], [1.922, 2.917, 6.639], [4.662, 9.61, 7.186], [8.815, 4.294, 5.828], [9.359, 11.662, 5.526], [11.572, 9.173, 5.775], [2.72, 9.118, 5.387], [7.359, 10.324, 0.041], [11.328, 0.808, 11.703], [4.91, 5.712, 9.286], [9.305, 10.823, 9.854], [6.613, 0.767, 5.724], [6.481, 7.431, 11.51], [9.983, 8.34, 2.586], [11.528, 10.097, 1.298], [3.422, 6.499, 0.881], [10.472, 4.203, 10.49], [9.781, 5.957, 3.732], [10.25, 8.744, 8.182], [4.122, 6.738, 6.676], [2.195, 1.6, 3.728], [7.1, 0.455, 9.158], [3.471, 3.934, 11.096], [0.178, 10.082, 10.205], [1.016, 3.131, 0.748], [4.631, 9.802, 11.575], [6.594, 7.552, 7.809], [11.32, 11.308, 7.764], [7.784, 7.681, 3.931], [11.511, 4.18, 7.808], [11.442, 4.157, 5.057], [11.351, 6.521, 9.487], [2.139, 11.361, 11.704]], "Si": [[3.54, 2.995, 6.785], [5.063, 0.855, 5.253], [8.984, 7.135, 2.977], [4.235, 9.617, 5.608]]}}, "structure_relaxed_by_dft": {"cubic_cell_side_angstrom": 11.618, "positions_angstrom": {"Ge": [[6.294, 9.153, 7.696], [7.788, 4.322, 7.206], [1.296, 6.772, 9.02], [3.597, 1.133, 2.756], [4.054, 5.66, 2.258], [5.423, 6.219, 7.624], [0.645, 0.928, 4.028], [10.406, 4.981, 8.889], [10.405, 0.595, 6.629], [8.928, 3.561, 11.274], [11.52, 8.419, 1.999], [7.726, 11.024, 5.417], [6.904, 5.95, 0.693], [2.088, 7.466, 0.39], [7.538, 10.642, 10.071], [0.362, 10.913, 11.591], [10.017, 5.144, 5.16], [0.822, 4.149, 6.346], [11.147, 7.916, 6.887], [8.066, 1.707, 8.788], [3.575, 4.569, 9.385], [3.258, 10.384, 0.798], [10.596, 10.09, 8.924], [3.362, 5.696, 5.409], [2.675, 3.283, 0.821], [1.178, 9.302, 4.619], [6.028, 8.954, 0.368], [6.534, 8.782, 3.65], [11.181, 2.097, 1.152]], "O": [[7.119, 2.901, 7.965], [7.486, 4.572, 11.382], [3.621, 1.851, 1.156], [3.029, 4.25, 2.244], [5.311, 8.574, 4.868], [6.535, 9.386, 9.401], [3.77, 11.051, 2.329], [4.412, 11.026, 5.048], [1.653, 5.627, 5.804], [0.428, 7.131, 0.881], [5.743, 5.372, 1.89], [2.25, 9.012, 1.171], [1.143, 7.781, 7.607], [6.29, 5.03, 6.707], [7.561, 9.94, 6.784], [4.002, 4.081, 5.613], [11.174, 1.423, 2.766], [0.988, 8.122, 3.357], [9.689, 3.028, 1.148], [4.288, 1.608, 6.369], [8.434, 2.106, 10.445], [2.08, 5.228, 8.729], [3.98, 3.3, 8.27], [0.017, 1.329, 5.618], [1.026, 10.855, 3.867], [4.964, 1.571, 3.749], [3.807, 6.351, 3.848], [2.221, 7.543, 10.272], [7.345, 10.316, 3.867], [8.73, 5.196, 8.415], [8.349, 6.511, 1.47], [9.465, 1.613, 7.708], [5.78, 8.672, 2.089], [10.382, 6.441, 6.327], [1.941, 2.864, 6.652], [4.663, 9.549, 7.199], [8.705, 4.149, 5.738], [9.39, 11.489, 5.4], [11.392, 9.101, 5.638], [2.707, 9.042, 5.408], [7.281, 10.197, 0.139], [11.107, 0.815, 11.561], [4.885, 5.738, 9.242], [9.255, 10.744, 9.817], [6.665, 0.775, 5.646], [6.332, 7.328, 11.36], [9.916, 8.201, 2.634], [11.314, 10.022, 1.321], [3.502, 6.606, 0.897], [10.332, 4.145, 10.411], [9.649, 5.74, 3.592], [10.076, 8.649, 8.077], [4.024, 6.701, 6.685], [2.203, 1.679, 3.694], [6.974, 0.368, 9.087], [3.376, 4.024, 11.017], [0.212, 9.907, 10.151], [0.949, 3.108, 0.737], [4.552, 9.748, 11.424], [6.623, 7.458, 7.623], [11.278, 11.17, 7.726], [7.685, 7.49, 3.874], [11.331, 4.084, 7.71], [11.355, 4.033, 4.966], [11.22, 6.455, 9.359], [2.061, 11.419, 0.034]], "Si": [[3.562, 2.981, 6.733], [5.105, 0.862, 5.21], [8.895, 6.988, 2.906], [4.227, 9.529, 5.622]]}}, "run_times": ["melt and quench on the learned potential PET-MAD-S 1.6 (with VASP's single points, to correct its pressure), 6 runs (99 to 102 atoms): 10,049 to 11,027 s each on 4 vCPUs (AMD EPYC).", "r²SCAN+rVV10 relaxation in VASP, 6 runs (99 to 102 atoms): 1,121 to 4,394 s each on 16 vCPUs (AMD EPYC).", "r²SCAN response to a field in VASP, 4 runs (99 to 102 atoms): 1,558 to 3,139 s each on 16 vCPUs (AMD EPYC, Intel Xeon).", "r²SCAN+rVV10 force constants in VASP, 4 runs (99 to 102 atoms): 1,219 to 1,923 s each on 16 vCPUs (AMD EPYC, Intel Xeon).", "r²SCAN+rVV10 elastic constants in VASP, 6 runs (99 to 102 atoms): 2,292 to 4,083 s each on 16 vCPUs (AMD EPYC, Intel Xeon).", "HSE06 levels in VASP, 4 runs (99 to 102 atoms): 271 to 436 s each on 16 vCPUs (AMD EPYC, Intel Xeon).", "r²SCAN optical spectrum in VASP, 4 runs (99 to 102 atoms): 1,142 to 1,903 s each on 16 vCPUs (AMD EPYC, Intel Xeon)."]}